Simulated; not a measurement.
{"formula": "Na2SrGdF8", "space_group": "I-4m2", "property": "relaxed structure and formation energy", "method": {"name": "r²SCAN", "program": "dft", "known_error": "On oxides and halides in our tests, it missed measured formation enthalpies by 0.07 eV per atom and volumes by 1% on average. Its competing phases and elements may have used any of our builds. Put on one zero, their energies agreed within 0.13 meV per atom in nine of ten, but about one magnetic run in fifty ended in another state."}, "notes": ["A learned potential took the relaxation's first steps, and DFT finished it. No distortion of lower symmetry was looked for, except any that an order of spins or orbitals brings, so the crystal may be unstable against one.", "The hull is built from a list of measured and predicted phases of these elements, in the same method. Most of those were relaxed by a learned potential and then loosely by DFT, which in a few left the potential's cell as it was.", "The states at the Fermi level are averaged over about 0.1 eV.", "A label such as Na1 counts that element's sites, in the structure's order.", "Our list of phases has no other structure of this formula, so none was compared.", "Without a U, r²SCAN can turn an insulating oxide or halide with moments into a metal.", "r²SCAN can choose the wrong magnetic order in a metal."], "caution": "Some of these results are doubtful; see the notes after them.", "structure": {"cell": {"a": 5.504, "c": 11.239}, "sites": [["Na", "2a", 0, 0, 0], ["Na", "2c", 0, 0.5, 0.25], ["Sr", "2b", 0, 0, 0.5], ["Gd", "2d", 0, 0.5, 0.75], ["F", "16j", 0.2365, 0.2584, 0.8684]], "relaxed_in": "r²SCAN", "before_relaxation": {"source": "a calculated one from the Alexandria database", "space_group": "I-4m2", "cell": {"a": 5.604, "c": 11.371}, "sites": [["Na", "2a", 0, 0, 0], ["Na", "2c", 0, 0.5, 0.25], ["Sr", "2b", 0, 0, 0.5], ["Gd", "2d", 0, 0.5, 0.75], ["F", "16j", 0.2362, 0.2609, 0.8685]]}}, "values": {"formation_energy_eV_per_atom": -3.468, "energy_above_hull_meV_per_atom": 67, "cohesive_energy_eV_per_atom": 4.72, "band_gap_eV": 0.0, "states_at_fermi_level_per_eV_per_atom": 0.63, "unenhanced_sommerfeld_coefficient_mJ_per_K2_per_mol_of_atoms": 1.48, "density_g_per_cm3": 4.32, "volume_Å3_per_atom": 14.19, "magnetic_order": "ferromagnetic", "kind_of_order_is_decided_in_this_method": false, "net_moment_μB_per_formula_unit": 6.0, "dimensions_of_bonding": 3, "is_polar": false, "nearest_neighbours_Å": {"Gd–F": 2.29, "Na–F": 2.43, "Sr–F": 2.46}, "neighbours": {"Na1": "8 F at 2.43 Å [NaF₈ cube]", "Na2": "8 F at 2.43 Å [NaF₈ cube]", "Sr": "8 F at 2.46 Å [SrF₈ cube]", "Gd": "8 F at 2.29 Å [GdF₈ cube]", "F": "1 Gd at 2.29 Å, 2 Na at 2.43 Å and 1 Sr at 2.46 Å"}, "shortest_distances_of_other_pairs_Å": {"Na–Sr": 3.89, "Na–Gd": 3.89, "Na–Na": 3.93, "Sr–Gd": 3.93}, "lowest_mixture_of_other_formulas": [{"formula": "NaGdF4", "space_group": "P3", "share_of_atoms": 0.5, "formation_energy_eV_per_atom": -3.957, "structure_is_by_analogy": true}, {"formula": "SrF2", "space_group": "Fm-3m", "share_of_atoms": 0.25, "formation_energy_eV_per_atom": -4.24, "structure_is_from": "the Materials Project"}, {"formula": "NaF", "space_group": "Fm-3m", "share_of_atoms": 0.167, "formation_energy_eV_per_atom": -2.951, "structure_is_from": "the Materials Project"}, {"formula": "F2", "space_group": "C2/c", "share_of_atoms": 0.083, "formation_energy_eV_per_atom": -0.048, "structure_is_from": "the Materials Project"}], "energy_above_that_mixture_meV_per_atom": 67}, "notes_on_the_results": {"notes": ["Through its 8 F, each Na shares edges with 4 Na, 4 Sr and 4 Gd. Through its 8 F, Sr shares edges with 8 Na and 4 Gd. Through its 8 F, Gd shares edges with 8 Na and 4 Sr.", "The formation energy is relative to bcc Na, fcc Sr (ferromagnetic in r²SCAN, unlike the real metal; the moments lower that metal by about 8 meV per Sr atom), ferromagnetic hcp Gd and F₂ molecules.", "The magnetic order is undecided, since the lowest states are too close to rank with confidence.", "Its Fermi level lies about 0.3 eV below a gap of about 5.3 eV, with 1 hole between them for every 12 atoms."]}, "run_times": {"relaxation_and_ground_state": ["The learned potential PET-OMat, first guess at the structure, which DFT may not use (12 atoms): 8 s on 4 vCPUs (AMD EPYC).", "r²SCAN single point, 8 runs (spin-polarised): from 17 s (12 atoms, 75 k-points, light settings) to 36 s (24 atoms, 64 k-points, light settings) on 4 vCPUs (Intel Xeon), summing to 3.2 min.", "r²SCAN single point, 9 runs (spin-polarised): from 10 s (24 atoms, 64 k-points, light settings) to 3.9 min (48 atoms, 256 k-points) on 16 vCPUs (Intel Xeon), summing to 9.6 min.", "r²SCAN relaxation, 4 runs (spin-polarised): from 22 s (12 atoms, 245 k-points, 6 steps) to 7.2 min (48 atoms, 60 k-points, 11 steps) on 16 vCPUs (Intel Xeon), summing to 12 min.", "r²SCAN single point with band energies, 2 runs (12 atoms, 1,024 k-points, spin-polarised): 19 s (bands at 12 k-points) and 48 s (bands at 114 k-points) on 16 vCPUs (Intel Xeon).", "Together these used 6.3 vCPU-hours."]}}